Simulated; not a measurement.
{"fragment": "CH3O", "formula": "CH3O", "covered_by": "O*, 10 in the cell, or 9.7 a nm²", "face": "Ir(111)", "about": "Part of a network of reactions for the thermal atomic layer deposition of Ir on itself. The slab was cut from the crystal at rev-vdW-DF2's lattice (a = 3.859 Å), and is 11.1 Å thick, with its lowest 67% of atoms held. In rev-vdW-DF2's tests of this slab with Cl, CO and an adatom, a finer k-mesh than the energies' moved an energy of adsorption by up to 0.02 eV (1.0%), a wider cell (where the site was the same) by 0.05 eV (2.3%), and more held layers by 0.06 eV (2.9%), where the percentages are of those energies' mean size.", "method": "Plane-wave PAW DFT in our DFT code. rev-vdW-DF2 made the structures and vibrations, from starts that learned potentials proposed, and r²SCAN+rVV10, optB88-vdW and RPBE are single points on those structures. optB88-vdW is close kin to rev-vdW-DF2, so their agreement shows little. RPBE has no dispersion, so it binds large fragments too weakly, to the slab and to each other. A star marks what is adsorbed. Energies are electronic, with no zero-point energy unless they say so. PET-MAD ran with D3 dispersion. The slab is Ir96, with its lowest 64 atoms held, in a cell of 1.03 nm² by 27.5 Å, with a dipole correction. Its k-mesh is 2×2 shifted for structures and 3×3 shifted for energies, which are extrapolated from a Gaussian smearing of 0.2 eV. Each energy had a search for lower electronic states. rev-vdW-DF2's also tested for a magnet, and the other methods have spin only where it found one. In a bond or a structure the slab's atoms are marked (s) and the layer's (l), and z is from the slab's highest atom under the layer alone. Atoms count as bonded within 1.22 times the sum of their covalent radii plus 0.1 Å, and hollows of different stacking aren't told apart. Wavenumbers are with the slab held still, so by the reduced mass the stretch of a bond to one of its atoms is too low, by up to about half where that atom is much the lighter. The layer is held still too, so the stretch of a heavy atom's bond to one of its light atoms can be several times too low. The layer's copies are spectators, and whatever the equation names is added to them. Every structure has that same count, which stay whole on the slab but are arranged anew, and its energy is taken against the layer alone, as its own search arranged it, which needn't be the lowest way. What is added can squeeze the spectators into the rest of a small cell, which can cost more than on a wide face at this coverage. Only a metal atom that is added, bare or in a complex, may bond to spectators, and not if one of its ligands is their like. Any other bond to one counts as another species, and so as another step. Whether such a layer would form, or last at a process's temperature, isn't tested here.", "the_layer_alone_in_rev-vdW-DF2": {"copies_by_their_bonds": {"O to 3 Ir": 10}}, "known_errors": ["Against 9 binding energies of H, O and small molecules on Ru, Rh and Ir, derived from measurements, the mean absolute error was 0.33 eV (29% of the mean size) in rev-vdW-DF2, 0.49 (43%) in r²SCAN+rVV10, 0.33 (29%) in optB88-vdW and 0.29 (25%) in RPBE. In rev-vdW-DF2, all of them were too strong. RPBE's error is mostly that of NH₃ and two alkanes, which it binds too weakly or not at all. In rev-vdW-DF2, 7 differences between them of over 0.2 eV (0.61 on average) were 25% off, and 100% had the right sign. So rev-vdW-DF2 missed our pass mark (0.2 eV and 25%, with differences under 50% off and 85% right in sign). Trends between faces are barely tested. No measured case had a halogen, a precursor or a large ligand, or was on Mo or a compound.", "That check is of clean faces. Among spectators only two values were checked, water's binding among O on Ru and CO's barrier to burning among O on Rh (with 0.44 of a layer, against the measured 0.5), and the mean absolute error was 0.18 eV (20% of the mean size) in rev-vdW-DF2, 0.33 (37%) in r²SCAN+rVV10, 0.18 (21%) in optB88-vdW and 0.27 (30%) in RPBE. These are too few for a pass.", "A lower arrangement may exist. A fragment that is no step's reactant has seldom had such a start.", "Of 161 random states and tops on covered faces, a search twice as long from another seed found one lower by over 0.1 eV for 29 (18%), by 1.12 eV at most, and only a higher one for 25. It found one for 1 of the 2 that had none.", "In 14 random cases with no spin in the narrower cells, VASP's r²SCAN+rVV10 gave the saddles' heights over their two ends within 0.008 eV of this program's on average (1.0% of their mean size), and 0.04 eV at worst."], "search": "The learned potential PET-MAD relaxed 72 starts, and then 32 changes to the lowest. Some were set aside, as it bonded to a spectator (5 starts); it broke up (3 starts). Another learned potential relaxed the lowest again. DFT relaxed 5 of the proposed structures.", "reaction": "CH4(g) + H2O(g) → CH3O* + 1.5 H2(g)", "its_energy_eV": {"covered": {"rev-vdW-DF2": 1.62, "r²SCAN+rVV10": 1.62, "optB88-vdW": 1.54, "RPBE": 2.45, "range": "0.91 eV, 50% of their mean size (0.08 eV without RPBE)", "signs": "agree"}, "clean": {"rev-vdW-DF2": 1.13, "r²SCAN+rVV10": 1.09, "optB88-vdW": 1.07, "RPBE": 1.99}}, "rise_from_the_clean_face_eV": {"rev-vdW-DF2": 0.49, "r²SCAN+rVV10": 0.53, "optB88-vdW": 0.48, "RPBE": 0.46, "range": "0.07 eV, 14% of their mean size (0.05 eV without RPBE)", "signs": "agree"}, "in_rev-vdW-DF2": {"bonded": "O to 1 Ir", "bonded_on_the_clean_face": "O to 3 Ir", "bonds_to_the_slab_Å": {"O5–Ir(s)": [1.96]}, "own_bonds_Å": {"C1–H2": 1.1, "C1–H3": 1.1, "C1–H4": 1.1, "C1–O5": 1.41}, "bader_charge_e": -0.29, "bader_charges_e": {"C1": 0.48, "H2": 0.03, "H3": 0.04, "H4": 0.05, "O5": -0.89}, "work_function_eV": {"the_layer_alone": 6.36, "with_it": 6.03}, "wavenumbers_cm-1": "90 113 135 182 275 463 994 1083 1108 1394 1400 1412 2895 2957 2979", "to_the_nearest_spectators_Å": ["H4–O(l) 2.34", "H2–O(l) 2.48", "O5–O(l) 2.92"], "structure_Å": "C1 0.00 0.00 2.87; H2 -0.71 0.83 2.68; H3 -0.24 -0.46 3.84; H4 1.03 0.41 2.90; O5 -0.11 -1.03 1.91; Ir(s) -0.10 -0.82 -0.04; O(l) 2.58 0.66 1.17; O(l) -2.74 0.75 1.25; O(l) -0.01 -3.87 1.24"}, "run_times": ["a search for a fragment's layers with the learned potential PET-MAD (114 atoms): 1,346 s on 16 vCPUs (AMD EPYC).", "anneals by molecular dynamics, and relaxations with a learned potential, and not DFT (106 atoms): 139 s on one shared H100.", "relaxations with a learned potential, and not DFT, 2 runs (106 to 111 atoms): 1 to 2 s each on one shared H100.", "rev-vdW-DF2 relaxation of a slab in our DFT code, 10 runs (106 to 111 atoms): 68 to 306 s each on 16 vCPUs (AMD EPYC, Intel Xeon).", "rev-vdW-DF2 single point on a slab in our DFT code, with a search for lower electronic states, 3 runs (106 to 111 atoms): 48 to 685 s each on 16 vCPUs (AMD EPYC).", "a search for a fragment's poses with the learned potential PET-MAD (101 atoms): 302 s on 16 vCPUs (AMD EPYC).", "a search for a fragment's poses among spectators with the learned potential PET-MAD (111 atoms): 394 s on 16 vCPUs (AMD EPYC).", "r²SCAN+rVV10 single point on a slab in our DFT code, with a search for lower electronic states, 2 runs (106 to 111 atoms): 225 to 326 s each on 16 vCPUs (AMD EPYC).", "optB88-vdW single point on a slab in our DFT code, with a search for lower electronic states, 2 runs (106 to 111 atoms): 71 to 110 s each on 16 vCPUs (AMD EPYC, Intel Xeon).", "RPBE single point on a slab in our DFT code, with a search for lower electronic states, 2 runs (106 to 111 atoms): 48 to 160 s each on 16 vCPUs (AMD EPYC, Intel Xeon).", "rev-vdW-DF2 force constants of an adsorbate by finite differences in our DFT code (111 atoms): 1,435 s on 16 vCPUs (Intel Xeon)."]}